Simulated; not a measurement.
{"formula": "SnGe", "space_group": "F-43m", "property": "phonon spectrum", "method": {"name": "harmonic phonons by finite displacements in r²SCAN", "program": "The DFT code for the forces and phonopy 4.13 for the interpolation, with our own scripts for the force constants and sums", "known_error": "In our tests on crystals that r²SCAN makes metals without moments, the entropy at 298 K was typically 2% from the measured one and at worst 13% too low (13 crystals), the highest optical frequency at Γ, without any longitudinal shift, typically 4% and at worst 14% (14), and the zone's boundary wasn't tested."}, "notes": ["The force constants are from frozen waves at 6 distinct wavevectors, on a superlattice that is at least 12 Å across.", "The electrons are smeared by 0.15 eV, which weakens any anomaly that comes from the Fermi surface.", "The sums over the modes are given whether or not the crystal survives to each temperature, and leave out anharmonicity, thermal expansion and the electrons' part.", "The k-points can move a metal's low modes far: in our tests a denser mesh raised one by half in one metal, and made a large imaginary one real in another.", "An instability that the Fermi surface causes between the calculated wavevectors could be missed, as could a weak one to a uniform strain.", "The Debye temperature is that of a Debye spectrum with the same mean frequency, and can lie far from the usual one, which rests on the sound waves.", "The dispersion's lines are in the reciprocal axes of the conventional cell, and run from Γ up to the wave that doubles the primitive cell. A point with * is interpolated, which is least sure for the lowest branches, and can make a real mode imaginary.", "The values leave out spin–orbit coupling.", "The remaining notes are on the crystal's structure and ground state.", "r²SCAN puts grey tin, the reference for Sn, about 0.1 eV per atom too far below white tin, the metal (against the real difference in Mehl et al., arXiv:2010.07168). So a metal's formation energy can be about 0.1 eV too high for each Sn atom, as our fit to measured intermetallics also finds, with a wide scatter. That changes its energy above the hull only where elemental Sn is a competing phase."], "caution": "Some of these results are doubtful; see the notes after them.", "values": {"has_imaginary_modes": false, "highest_frequency_cm-1": 236, "optical_frequencies_at_gamma_cm-1": [236, 236, 236], "frequencies_at_zone_boundary_cm-1": {"L": [46, 46, 161, 204, 229, 229], "X": [57, 57, 171, 206, 220, 220]}, "dispersion_cm-1": {"(ζ, 0, 0)": {"ζ = 0": [0, 0, 0, 236, 236, 236], "ζ = 1/4*": [31, 31, 55, 231, 231, 236], "ζ = 1/2": [53, 53, 105, 223, 223, 232], "ζ = 3/4*": [58, 58, 148, 219, 220, 220], "ζ = 1": [57, 57, 171, 206, 220, 220]}, "(ζ, ζ, 0)": {"ζ = 0": [0, 0, 0, 236, 236, 236], "ζ = 1/4*": [36, 47, 76, 226, 230, 233], "ζ = 1/2": [56, 79, 125, 199, 224, 231], "ζ = 3/4*": [60, 82, 153, 187, 219, 228], "ζ = 1": [57, 57, 171, 206, 220, 220]}, "(ζ, ζ, ζ)": {"ζ = 0": [0, 0, 0, 236, 236, 236], "ζ = 1/8*": [24, 24, 51, 232, 234, 234], "ζ = 1/4*": [40, 40, 100, 223, 231, 231], "ζ = 3/8*": [45, 45, 141, 212, 229, 229], "ζ = 1/2": [46, 46, 161, 204, 229, 229]}}, "density_of_states": {"bin_width_cm-1": 20, "percent_of_modes": [0, 2, 14, 16, 4, 2, 4, 8, 1, 7, 11, 32]}, "mean_frequency_cm-1": 152, "mean_frequency_by_element_cm-1": {"Sn": 129, "Ge": 174}, "debye_temperature_of_the_mean_frequency_K": 291, "widest_gap_cm-1": 11, "branch_groups": [{"branches": 3, "range_cm-1": [0, 171], "kinetic_energy_percent": {"Sn": 70, "Ge": 30}}, {"branches": 3, "range_cm-1": [182, 236], "kinetic_energy_percent": {"Ge": 70, "Sn": 30}}], "zero_point_energy_meV_per_atom": 28.2, "vibrational_free_energy_meV_per_atom": {"50 K": 27, "100 K": 22, "200 K": 0, "298 K": -34, "600 K": -180, "1000 K": -433}, "vibrational_entropy_J_per_K_mol_atoms": {"50 K": 5.6, "100 K": 14.4, "200 K": 28.1, "298 K": 37.3, "600 K": 54.2, "1000 K": 66.9}, "isochoric_heat_capacity_J_per_K_mol_atoms": {"50 K": 8.8, "100 K": 16.7, "200 K": 22.2, "298 K": 23.6, "600 K": 24.6, "1000 K": 24.8}, "isochoric_specific_heat_at_298_K_J_per_g_K": 0.247, "mean_on_site_force_constant_N_per_m": {"Sn": 151, "Ge": 150}, "rms_displacement_along_one_axis_at_298_K_Å": {"Sn": 0.101, "Ge": 0.101}, "rms_displacement_along_one_axis_at_0_K_Å": {"Sn": 0.039, "Ge": 0.043}}, "structure": {"cell": {"a": 6.129}, "sites": [["Sn", "4a", 0, 0, 0], ["Ge", "4c", 0.25, 0.25, 0.25]], "relaxed_in": "r²SCAN", "starting_structure": "a calculated one from the Alexandria database"}, "ground_state": {"method": "r²SCAN", "program": "dft", "energy_above_hull_meV_per_atom": 30, "magnetic_order": "none"}, "notes_on_the_results": {"notes": ["The zone's boundary is listed only where a wave doubles the cell. The softest mode there has 63% of its kinetic energy on Sn and 37% on Ge, and moves the atoms mostly across the wavevector.", "It's calculated as a metal, without LO–TO splitting, so if the real crystal has a gap, the top of each band of modes may be too low.", "The remaining notes are on the crystal's structure and ground state.", "Only estimates put some other structures of this formula higher, so one may still be lower. They rest partly on a stored DFT result in the DFT code's r²SCAN+rVV10, shifted by a fit to the scale of the DFT code's r²SCAN, and partly on a structure that a learned potential relaxed, and DFT didn't.", "The ground state's bands, in r²SCAN, touch or overlap only slightly, and that functional can close a real gap."]}, "run_times": {"this_property": ["r²SCAN single point, 4 runs: from 8 s (2 atoms, 16×16×16 k-mesh) to 85 s (4 atoms, 2,048 k-points) on 4 vCPUs (Intel Xeon 6975P-C), summing to 3.1 min.", "r²SCAN single point, 3 runs: from 22 s to 48 s (both of those: 4 atoms, 2,048 k-points) on 16 vCPUs, summing to 99 s.", "r²SCAN single point, 3 runs (8 atoms, 1,024 k-points): 4 to 5 s each on one H100 GPU, summing to 13 s.", "phonopy, phonon spectrum and thermal properties from given force constants (2 atoms): 2 s on 4 vCPUs (AMD EPYC).", "phonopy, phonon density of states from given force constants (2 atoms): 2 s on 4 vCPUs (AMD EPYC).", "phonopy, phonon dispersion from given force constants (2 atoms): 1 s on 4 vCPUs (AMD EPYC).", "Together these used 39 vCPU-minutes and 13 s of an H100."]}}